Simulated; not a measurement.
{"series": "Ions by the loss of PMe3 from MCl5(PMe3), in the gas", "what_changes": "the central atom, M", "about": "These values are gathered from the members' own records, and the series may have further members that aren't given here. A pair of members is compared in the methods that have both. The methods disagree on it if two put it in opposite orders, each by more than any stated margin, and it's otherwise too close to tell if one is within that margin. Signs are counted likewise. A percentage is null where the mean size is within the margin. Agreement between methods doesn't show that they're right.", "quantities": [{"quantity": "the threshold at 0 K of dissociative ionisation, in eV", "methods_and_checks": ["A threshold is the least energy that an electron has to bring for the parts at rest, with no barrier or resonance calculated, and a negative one means that the step gives out energy. Single points in PySCF, in a triple-zeta basis with diffuse functions (quadruple zeta for CCSD(T)), on ωB97X-D3(BJ) structures, with a shared spin–orbit shift and, unless the value is vertical, zero-point energy. A member may never have been made. Each ion has the lowest form that any start reached. Other isomers weren't searched for, and may lie lower. The check that follows covers only the members that are marked as within it. On 16 measured thresholds of dissociative ionisation (of halomethanes, three hydrides and three carbonyls), ωB97M-V is off by a mean of 0.25 eV (2.1%), which passes the limit of 3% that was set beforehand, as do its trends."], "members": [{"member": "e⁻ + NbCl5(PMe3) → NbCl5⁺ + PMe3 + 2 e⁻", "ωB97M-V": 11.52, "PBE0-D3(BJ)": 11.44, "r²SCAN-D4": 11.28, "B2GP-PLYP-D3(BJ)": 11.64}, {"member": "e⁻ + TaCl5(PMe3) → TaCl5⁺ + PMe3 + 2 e⁻", "ωB97M-V": 11.71, "PBE0-D3(BJ)": 11.61, "r²SCAN-D4": 11.45, "B2GP-PLYP-D3(BJ)": 11.84}, {"member": "e⁻ + WCl5(PMe3) → WCl5⁺ + PMe3 + 2 e⁻", "ωB97M-V": 10.35, "PBE0-D3(BJ)": 10.19, "r²SCAN-D4": 9.85, "B2GP-PLYP-D3(BJ)": 10.15}], "agreement": {"margin": 0.05, "all methods": {"on_each_member's_sign": {"agree": 3, "disagree": 0}, "on_each_pair's_order": {"agree": 3, "disagree": 0}}, "PBE0-D3(BJ) against ωB97M-V": {"on_each_member's_sign": {"agree": 3, "disagree": 0}, "on_each_pair's_order": {"agree": 3, "disagree": 0}, "mean_difference": -0.113, "mean_absolute_difference_as_percent_of_the_mean_size": 1.0, "mean_absolute_difference_in_changes_between_members_as_percent_of_their_mean_size": 5.9}, "r²SCAN-D4 against ωB97M-V": {"on_each_member's_sign": {"agree": 3, "disagree": 0}, "on_each_pair's_order": {"agree": 3, "disagree": 0}, "mean_difference": -0.333, "mean_absolute_difference_as_percent_of_the_mean_size": 3.0, "mean_absolute_difference_in_changes_between_members_as_percent_of_their_mean_size": 19.1}, "B2GP-PLYP-D3(BJ) against ωB97M-V": {"on_each_member's_sign": {"agree": 3, "disagree": 0}, "on_each_pair's_order": {"agree": 3, "disagree": 0}, "mean_difference": 0.0167, "mean_absolute_difference_as_percent_of_the_mean_size": 1.3, "mean_absolute_difference_in_changes_between_members_as_percent_of_their_mean_size": 24.3}}}, {"quantity": "the threshold at 0 K of dissociative attachment, with the electron on what remains, in eV", "methods_and_checks": ["A threshold is the least energy that an electron has to bring for the parts at rest, with no barrier or resonance calculated, and a negative one means that the step gives out energy. Single points in PySCF, in a triple-zeta basis with diffuse functions (quadruple zeta for CCSD(T)), on ωB97X-D3(BJ) structures, with a shared spin–orbit shift and, unless the value is vertical, zero-point energy. A member may never have been made. Each ion has the lowest form that any start reached. Other isomers weren't searched for, and may lie lower. Thresholds of attachment aren't checked against measurements."], "members": [{"member": "e⁻ + NbCl5(PMe3) → NbCl5⁻ + PMe3", "note": "ωB97M-V lies 0.34 eV outside the other functionals' range for this value, so the main value is unsure. In smaller compounds of transition metals where it did so, CCSD(T) usually lay towards the others.", "ωB97M-V": -2.1, "PBE0-D3(BJ)": -1.76, "r²SCAN-D4": -1.69, "B2GP-PLYP-D3(BJ)": -1.58}, {"member": "e⁻ + TaCl5(PMe3) → TaCl5⁻ + PMe3", "note": "ωB97M-V lies 0.31 eV outside the other functionals' range for this value, so the main value is unsure. In smaller compounds of transition metals where it did so, CCSD(T) usually lay towards the others.", "ωB97M-V": -1.32, "PBE0-D3(BJ)": -1.01, "r²SCAN-D4": -0.98, "B2GP-PLYP-D3(BJ)": -0.87}, {"member": "e⁻ + WCl5(PMe3) → WCl5⁻ + PMe3", "note": "ωB97M-V lies 0.38 eV outside the other functionals' range for this value, so the main value is unsure. In smaller compounds of transition metals where it did so, CCSD(T) usually lay towards the others.", "ωB97M-V": -2.04, "PBE0-D3(BJ)": -1.66, "r²SCAN-D4": -1.6, "B2GP-PLYP-D3(BJ)": -1.53}], "agreement": {"margin": 0.05, "all methods": {"on_each_member's_sign": {"agree": 3, "disagree": 0}, "on_each_pair's_order": {"agree": 2, "disagree": 0, "too_close_to_tell": 1}}, "PBE0-D3(BJ) against ωB97M-V": {"on_each_member's_sign": {"agree": 3, "disagree": 0}, "on_each_pair's_order": {"agree": 3, "disagree": 0}, "mean_difference": 0.343, "mean_absolute_difference_as_percent_of_the_mean_size": 18.9, "mean_absolute_difference_in_changes_between_members_as_percent_of_their_mean_size": 9.0}, "r²SCAN-D4 against ωB97M-V": {"on_each_member's_sign": {"agree": 3, "disagree": 0}, "on_each_pair's_order": {"agree": 3, "disagree": 0}, "mean_difference": 0.397, "mean_absolute_difference_as_percent_of_the_mean_size": 21.8, "mean_absolute_difference_in_changes_between_members_as_percent_of_their_mean_size": 12.8}, "B2GP-PLYP-D3(BJ) against ωB97M-V": {"on_each_member's_sign": {"agree": 3, "disagree": 0}, "on_each_pair's_order": {"agree": 2, "disagree": 0, "too_close_to_tell": 1}, "mean_difference": 0.493, "mean_absolute_difference_as_percent_of_the_mean_size": 27.1, "mean_absolute_difference_in_changes_between_members_as_percent_of_their_mean_size": 9.0}}}]}